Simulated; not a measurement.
{"formula": "Zr3Ni8Pt", "space_group": "R3m", "property": "optical response and colour of a metal", "method": {"name": "r²SCAN", "program": "dft", "known_error": "In our tests on 21 metals, its reflectance near 633 nm missed the measured one by 4 percentage points in the median, but by 19 to 28 in copper, TiN and AuAl₂, and in an earlier test by 38 in VN."}, "notes": ["The spectrum is that of independent particles, without local fields or spin–orbit coupling. The free electrons' damping isn't calculated, but taken as 0.1 eV. The transitions between bands are smeared by 0.1 eV, and their lifetimes, which would smooth peaks and dips, are left out.", "A reflectance is a flat surface's at normal incidence, and the colour is that of its mirror reflection in daylight. They and ε are means over polarisations. The film is free-standing and has that mean ε, and the sunlight is AM1.5G. The sphere is far smaller than the wavelength, and a value for a range is a mean over photon energy.", "The lowest plasmon is taken as the first energy at which ε₁ rises through zero with an ε₂ under 2, or under 5 if that zero is sharp. The strongest peak of energy loss can lie far higher. Over 8 eV ε₁ often grazes zero, so the plasmon can be many eV wide, and another zero could have counted. Its energy hasn't been tested against measurement."], "values": {"unscreened_plasma_energy_of_free_electrons_eV": 2.06, "polarisation_of_plasmon_and_onset": "none, as they are those of the mean ε", "lowest_plasmon_eV": 14.38, "interband_onset_eV": null, "reflectance_percent": {"450 nm": 54, "550 nm": 61, "633 nm": 66, "650 nm": 66}, "permittivity_at_633_nm": {"ε1": -9.6, "ε2": 27}, "interband_ε2": {"0.5 eV": 112, "0.75 eV": 69, "1 eV": 57, "1.25 eV": 50, "1.5 eV": 44, "2 eV": 26, "3 eV": 15, "5 eV": 9.6}, "plasmonic_quality_−ε1/ε2_at_633_nm": 0.35, "colour_CIELAB": {"L*": 82, "a*": 2, "b*": 6, "C*": 6}, "sunlight_absorbed_by_an_opaque_piece_percent": 36, "daylight_through_a_10_nm_film_percent": 20, "width_of_hyperbolic_range_eV": 0.0, "absorption_of_a_small_sphere_in_water_um2_per_um3": {"400 to 700 nm": 14, "700 to 1350 nm": 3.2}, "mean_interband_ε2_from_800_to_2500_nm": 62}, "structure": {"cell": {"a": 4.812, "c": 23.765}, "sites": [["Zr", "3a", 0, 0, 0], ["Zr", "3a", 0, 0, 0.129], ["Zr", "3a", 0, 0, 0.5191], ["Ni", "3a", 0, 0, 0.3208], ["Ni", "3a", 0, 0, 0.8205], ["Ni", "9b", 0.1664, 0.8336, 0.4048], ["Ni", "9b", 0.169, 0.831, 0.903], ["Pt", "3a", 0, 0, 0.6373]], "relaxed_in": "r²SCAN", "starting_structure": "a calculated one from the Alexandria database"}, "ground_state": {"method": "r²SCAN", "program": "dft", "energy_above_hull_meV_per_atom": 29, "magnetic_order": "none"}, "notes_on_the_results": {"notes": ["The free electrons' plasma energy is 2.06 eV (2.1 across c and 2.0 along c). The mean ε₁ first rises through zero at 10.24 eV, but with an ε₂ of 2.2 that is too damped to count as a plasmon. With such a loss a zero counts only if its width is under a fifth of its energy, and this one's width is 5.69 eV. The lowest zero that is sharp, or has little loss, is the plasmon at 14.38 eV.", "The mean ε₂ of the transitions between bands is already over 1 at 0.3 eV, the lowest energy that is looked at, so no onset is given. A clear window, in which it stays under 1 just above the plasmon, is looked for only where the plasmon lies under 5 eV.", "The absorption of a small sphere of it in water has no strong, clear peak between 0.5 and 5 eV, but rises to 56 μm² per μm³ by 5 eV. The sphere's plasmon needs ε₁ near −3.5 and a small ε₂.", "From 0.52 eV to 1.36 eV, ε₁ is negative for one polarisation and positive for another. But to count as hyperbolic it has to be larger in size than ε₂ in both, and no such range is 0.05 eV wide. Within that stretch it comes nearest at 0.68 eV, where ε is 12 + 72i across c and −17 + 86i along c."]}, "run_times": {"this_property": ["r²SCAN single point with independent-particle optics (12 atoms, 392 k-points, 211 bands, k·p interpolation between the k-points): 4.3 min on 4 vCPUs (Intel Xeon)."]}}